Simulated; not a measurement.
{"material": "amorphous SiO₂/largely crystalline HfO₂ with an oxide layer of 75% Sr and 25% Ba", "family": "dipole layers between amorphous silica and largely crystalline hafnia", "design": {"dopant": "Ba", "codopant": "Sr", "share": 75}, "added_cations_1e14_per_cm2": {"Ba": 1.81, "Sr": 5.44}, "method": "Learned potentials made this structure. NEP89 quenched the two films, and PET-MAD relaxed them, and then, with every mass set to 25 u, melted the middle of the stack at 5000 K, held it at 3200 K for 4.5 ps, cooled it to 1400 K in 9 ps and then to 100 K, and relaxed it. r²SCAN at 500 eV (PAW, Γ point, dipole correction) then relaxed it for up to 12 steps, towards 0.12 eV/Å. Atoms tagged 0 stayed where the potentials put them, and those tagged 2 moved as one body. The undoped stacks' and crystalline oxides' values were calculated beforehand in the DFT code, with the same PAW files. A threshold shift is the vacuum step of a blank, which is the same stack with a layer of HfO₂, less this stack's.", "check_against_measurements": "This method missed its check: for six elements, differences between mean shifts were 0.32 V off, where 0.25 was allowed and predicting no change gives 0.44. That supports a large change's direction, and not its size. The other quantities are unchecked. No measured shift was compared for Ba. Measured with Sr alone, in other stacks: the most negative of five caps of unknown dose (Kirsch et al., Applied Physics Letters, 2008), whose shifts were 0.25 to 0.6 V in size (Sivasubramani et al., VLSI Symposium 2007).", "limits": "There is no silicon channel, gate metal or fixed charge, and the layer was put at the interface by hand. The potentials have no explicit long-range electrostatics. PET-MAD's energies favour large dipoles more than r²SCAN's do, so it probably exaggerates differences between layers. The slab's free faces can set its gap. The melt's height is fixed by an assumed volume for each oxide, which the added thickness mostly repeats.", "note": "This is one small glass. Its step scatters from glass to glass by 0.6 to 1.2 V, depending on the layer, so only the mean of many is a prediction. A state's shares are as the DFT code divides it among the atoms, and another division would give other shares.", "zero_of_the_shifts": "The blank only adds HfO₂ to HfO₂, which should shift nothing, yet its vacuum step lies 0.26 ± 0.05 V from that of the stack with no layer, for an unknown cause. So the zero of these shifts is unsure by about that much, and those from the blank were mostly more negative than the measured ones.", "threshold_shift_of_all_cells_V": {"mean": -1.08, "standard_error": 0.088, "cells": 127, "mean_from_the_stack_with_no_layer": -0.823}, "r2SCAN": {"vacuum_step_hafnia_less_silica_eV": -1.637, "slab_gap_eV": 2.812, "highest_filled_state_shares": {"O": 0.89, "Si": 0.0, "Hf": 0.0, "Sr": 0.06, "Ba": 0.04}, "lowest_empty_state_shares": {"O": 0.39, "Si": 0.0, "Hf": 0.6, "Sr": 0.0, "Ba": 0.0}, "threshold_shift_V": 0.407, "largest_force_left_eV_per_angstrom": 0.116, "dopants": {"Ba": {"effective_coordination_number": 4.14, "oxygen_bond_angstrom": 2.601, "share_of_its_oxygens_on_Si": 0.56, "share_of_its_oxygens_on_Hf": 0.22}, "Sr": {"effective_coordination_number": 4.25, "oxygen_bond_angstrom": 2.471, "share_of_its_oxygens_on_Si": 0.44, "share_of_its_oxygens_on_Hf": 0.44}}, "Si_O_Si_bridges": 43, "oxygens_on_one_Si": 10, "O_O_bonds": 0}, "structure_from_the_learned_potentials": {"cell_angstrom": [10.5, 10.5, 29.0], "elements": "O Si O O Si Si O O O O O Si O Si O Si O O Si O O O O Si Si O Si O Si O Si O O O Si Si O O Si O O O Si O Si O Si Si Si O O O Si Si O O O Si O O O O O O O Si O O O O O O O O O Hf Hf O O O O O O O O Hf O O O O O O O Hf O O O O O O Hf Hf O O O O Hf O Hf Hf O O O Hf Hf O O O O Hf O O O Hf O Hf O O O Hf Hf Hf O Hf O Hf O Hf Hf Hf Hf O O Hf O Sr O Sr Sr O O O Sr Ba Ba Sr O Sr O O", "tags": "1000001100100110001011011011110010101011100100010011000011100010000010102122111222221221122212122111122111111221111212211121222222222211112211111111111111111111", "positions_angstrom": [[8.359, 9.377, 9.475], [5.124, 1.172, 6.066], [5.323, 3.706, 8.404], [8.865, 1.651, 5.769], [7.66, 2.62, 6.288], [10.136, 1.412, 6.739], [8.139, 0.893, 12.066], [2.856, 0.061, 10.693], [8.237, 4.099, 6.036], [4.528, 6.225, 8.41], [9.238, 7.65, 13.931], [8.641, 9.618, 7.896], [7.549, 8.554, 5.044], [3.86, 9.904, 16.709], [2.871, 3.476, 12.206], [0.167, 6.698, 8.43], [8.772, 8.165, 7.194], [3.753, 8.69, 8.871], [2.626, 9.821, 9.212], [9.89, 0.076, 7.618], [9.615, 4.271, 9.895], [5.701, 1.329, 12.856], [0.75, 8.021, 7.634], [8.281, 6.895, 12.856], [1.438, 9.786, 11.309], [2.434, 0.303, 7.93], [7.197, 8.779, 10.438], [7.768, 7.969, 11.709], [2.212, 3.937, 10.857], [3.368, 4.5, 9.854], [5.025, 7.752, 8.455], [9.002, 6.321, 5.226], [6.252, 1.881, 10.172], [10.246, 2.674, 7.768], [9.683, 1.423, 11.766], [6.013, 2.256, 8.601], [0.176, 0.109, 11.865], [3.163, 4.462, 7.007], [10.32, 2.889, 9.388], [1.174, 5.187, 11.305], [6.254, 9.946, 11.061], [3.552, 1.296, 5.686], [1.809, 5.321, 6.704], [3.031, 0.82, 16.963], [9.44, 5.14, 6.254], [1.423, 5.681, 8.258], [2.34, 0.419, 6.32], [10.141, 5.473, 10.822], [8.935, 7.883, 5.586], [7.305, 10.165, 7.172], [1.22, 9.175, 9.785], [10.229, 2.528, 12.743], [4.047, 4.688, 8.399], [1.264, 8.144, 6.085], [5.156, 1.198, 7.704], [0.493, 4.634, 5.984], [6.188, 7.841, 9.578], [6.552, 1.012, 11.566], [9.566, 1.705, 10.148], [9.471, 5.82, 7.732], [0.996, 1.225, 5.914], [10.416, 8.448, 5.181], [9.278, 5.791, 12.125], [2.024, 6.709, 5.838], [6.22, 2.295, 5.576], [6.49, 9.203, 6.123], [7.465, 2.416, 7.892], [5.609, 8.139, 6.979], [10.205, 6.861, 9.955], [2.268, 9.375, 5.798], [1.357, 2.933, 9.9], [5.518, 10.246, 5.389], [4.395, 5.013, 23.906], [1.461, 5.2, 16.107], [6.879, 10.262, 22.138], [8.354, 3.262, 23.525], [9.298, 6.754, 19.768], [5.627, 8.482, 20.253], [9.992, 3.899, 18.045], [1.629, 3.259, 22.139], [4.397, 8.511, 23.902], [6.876, 3.263, 22.142], [9.601, 3.271, 21.938], [4.397, 1.512, 23.903], [2.33, 3.404, 18.659], [5.764, 5.013, 22.432], [4.354, 10.264, 21.945], [2.665, 6.307, 18.748], [4.155, 3.87, 14.954], [1.629, 6.759, 22.141], [1.955, 1.507, 23.953], [9.649, 1.514, 23.891], [8.326, 8.612, 19.554], [0.516, 5.009, 22.424], [0.808, 10.081, 18.444], [7.209, 8.513, 23.954], [1.954, 5.007, 23.954], [0.074, 1.623, 20.105], [0.11, 6.855, 18.142], [7.804, 1.458, 15.668], [1.552, 1.486, 18.167], [0.519, 8.508, 22.422], [4.35, 6.764, 21.947], [5.184, 4.971, 20.23], [7.866, 6.488, 18.235], [7.79, 2.847, 19.003], [8.741, 2.221, 17.142], [0.249, 1.879, 16.718], [6.802, 8.284, 18.156], [0.519, 1.508, 22.421], [7.21, 1.511, 23.952], [5.47, 1.491, 20.316], [7.508, 4.085, 16.744], [9.677, 10.197, 19.695], [4.143, 3.015, 19.744], [1.955, 8.51, 23.953], [5.033, 9.792, 17.943], [6.878, 6.762, 22.143], [1.632, 10.26, 22.136], [1.167, 5.004, 18.013], [0.272, 5.1, 20.254], [5.378, 6.763, 18.105], [9.648, 5.014, 23.898], [9.426, 3.495, 19.936], [9.649, 8.511, 23.894], [8.355, 6.76, 23.526], [4.349, 3.267, 21.948], [9.602, 6.763, 21.937], [7.207, 5.012, 23.956], [3.1, 3.258, 23.532], [8.355, 10.26, 23.523], [5.766, 1.511, 22.431], [9.605, 10.263, 21.937], [3.101, 10.258, 23.529], [2.825, 8.648, 16.952], [6.816, 4.592, 18.537], [3.103, 8.629, 19.867], [4.317, 6.849, 19.801], [3.101, 6.758, 23.532], [5.767, 8.512, 22.431], [4.428, 10.264, 19.872], [8.138, 5.067, 20.198], [3.029, 1.185, 19.685], [1.625, 8.212, 18.582], [4.623, 10.05, 15.325], [7.996, 9.96, 14.524], [7.381, 8.467, 16.358], [4.873, 4.753, 12.943], [8.388, 6.232, 15.848], [3.632, 6.704, 13.784], [1.894, 8.772, 12.438], [0.29, 8.382, 20.284], [1.303, 6.758, 13.456], [4.366, 9.033, 12.987], [1.723, 2.848, 14.46], [3.861, 5.965, 16.041], [5.163, 3.4, 18.146], [5.454, 2.138, 15.704], [7.067, 6.15, 13.579], [8.673, 0.517, 18.262]]}, "structure_after_r2SCAN": {"cell_angstrom": [10.5, 10.5, 29.0], "elements": "O Si O O Si Si O O O O O Si O Si O Si O O Si O O O O Si Si O Si O Si O Si O O O Si Si O O Si O O O Si O Si O Si Si Si O O O Si Si O O O Si O O O O O O O Si O O O O O O O O O Hf Hf O O O O O O O O Hf O O O O O O O Hf O O O O O O Hf Hf O O O O Hf O Hf Hf O O O Hf Hf O O O O Hf O O O Hf O Hf O O O Hf Hf Hf O Hf O Hf O Hf Hf Hf Hf O O Hf O Sr O Sr Sr O O O Sr Ba Ba Sr O Sr O O", "tags": "1000001100100110001011011011110010101011100100010011000011100010000010102122111222221221122212122111122111111221111212211121222222222211112211111111111111111111", "positions_angstrom": [[8.348, 9.395, 9.477], [5.124, 1.172, 6.066], [5.323, 3.706, 8.404], [8.865, 1.651, 5.769], [7.66, 2.62, 6.288], [10.136, 1.412, 6.739], [8.171, 0.815, 12.018], [2.853, 0.001, 10.721], [8.237, 4.099, 6.036], [4.528, 6.225, 8.41], [9.31, 7.38, 13.776], [8.641, 9.618, 7.896], [7.549, 8.554, 5.044], [3.676, 9.593, 16.277], [2.865, 3.269, 12.066], [0.167, 6.698, 8.43], [8.772, 8.165, 7.194], [3.753, 8.69, 8.871], [2.614, 9.814, 9.219], [9.89, 0.076, 7.618], [9.589, 4.162, 9.824], [5.761, 1.667, 12.737], [0.75, 8.021, 7.634], [8.235, 6.761, 12.723], [1.474, 9.681, 11.341], [2.434, 0.303, 7.93], [7.188, 8.819, 10.443], [7.791, 7.989, 11.695], [2.198, 3.865, 10.789], [3.353, 4.513, 9.841], [5.025, 7.752, 8.455], [9.002, 6.321, 5.226], [6.299, 1.872, 10.138], [10.246, 2.674, 7.768], [9.713, 1.334, 11.71], [6.013, 2.256, 8.601], [0.222, 0.031, 11.955], [3.163, 4.462, 7.007], [10.336, 2.8, 9.369], [1.118, 5.059, 11.28], [6.248, 9.972, 11.114], [3.552, 1.296, 5.686], [1.809, 5.321, 6.704], [2.845, 0.507, 16.523], [9.44, 5.14, 6.254], [1.423, 5.681, 8.258], [2.34, 0.419, 6.32], [10.1, 5.361, 10.751], [8.935, 7.883, 5.586], [7.305, 10.165, 7.172], [1.205, 9.154, 9.787], [10.21, 2.534, 12.583], [4.047, 4.688, 8.399], [1.264, 8.144, 6.085], [5.156, 1.198, 7.704], [0.493, 4.634, 5.984], [6.166, 7.873, 9.604], [6.586, 1.051, 11.549], [9.645, 1.551, 10.088], [9.471, 5.82, 7.732], [0.996, 1.225, 5.914], [10.416, 8.448, 5.181], [9.091, 5.598, 11.952], [2.024, 6.709, 5.838], [6.22, 2.295, 5.576], [6.49, 9.203, 6.123], [7.465, 2.416, 7.892], [5.609, 8.139, 6.979], [10.207, 6.795, 9.96], [2.268, 9.375, 5.798], [1.385, 2.873, 9.801], [5.518, 10.246, 5.389], [4.211, 4.73, 23.484], [1.356, 4.949, 15.724], [6.695, 9.978, 21.716], [8.17, 2.979, 23.103], [9.138, 6.47, 19.365], [5.469, 8.217, 19.84], [9.846, 3.64, 17.609], [1.445, 2.975, 21.717], [4.213, 8.227, 23.48], [6.692, 2.98, 21.72], [9.418, 2.987, 21.516], [4.213, 1.228, 23.481], [2.167, 3.106, 18.241], [5.58, 4.73, 22.01], [4.17, 9.981, 21.523], [2.517, 6.018, 18.355], [4.077, 3.46, 14.734], [1.445, 6.475, 21.719], [1.771, 1.223, 23.531], [9.465, 1.231, 23.469], [8.174, 8.327, 19.17], [0.332, 4.726, 22.002], [0.631, 9.779, 18.018], [7.025, 8.23, 23.532], [1.77, 4.723, 23.532], [-0.074, 1.331, 19.695], [-0.059, 6.565, 17.717], [7.729, 1.15, 15.263], [1.402, 1.172, 17.758], [0.335, 8.225, 22.0], [4.167, 6.481, 21.525], [5.042, 4.698, 19.822], [7.682, 6.208, 17.879], [7.656, 2.545, 18.616], [8.597, 1.946, 16.737], [0.083, 1.55, 16.326], [6.673, 8.028, 17.752], [0.335, 1.225, 21.999], [7.026, 1.228, 23.53], [5.306, 1.211, 19.891], [7.391, 3.805, 16.376], [9.515, 9.911, 19.273], [3.98, 2.733, 19.327], [1.771, 8.227, 23.531], [4.862, 9.517, 17.504], [6.694, 6.478, 21.721], [1.448, 9.976, 21.714], [1.033, 4.727, 17.611], [0.129, 4.818, 19.838], [5.219, 6.534, 17.691], [9.464, 4.731, 23.476], [9.303, 3.204, 19.511], [9.465, 8.227, 23.472], [8.171, 6.477, 23.104], [4.165, 2.984, 21.526], [9.418, 6.48, 21.515], [7.023, 4.728, 23.534], [2.916, 2.974, 23.11], [8.171, 9.977, 23.101], [5.582, 1.228, 22.009], [9.421, 9.979, 21.515], [2.918, 9.975, 23.107], [2.638, 8.348, 16.538], [6.682, 4.286, 18.162], [2.949, 8.355, 19.434], [4.172, 6.579, 19.377], [2.917, 6.475, 23.11], [5.583, 8.229, 22.009], [4.278, 9.983, 19.447], [8.01, 4.76, 19.802], [2.875, 0.884, 19.25], [1.469, 7.92, 18.172], [4.436, 9.72, 14.894], [8.427, 9.66, 14.306], [7.392, 8.245, 16.022], [4.964, 4.25, 12.744], [8.417, 5.926, 15.604], [3.636, 6.268, 13.566], [1.911, 8.59, 12.403], [0.133, 8.086, 19.868], [1.313, 6.507, 13.443], [4.492, 8.377, 12.759], [1.754, 2.484, 14.211], [3.846, 5.497, 15.782], [5.006, 3.137, 17.757], [5.38, 1.66, 15.269], [6.967, 6.105, 13.425], [8.498, 0.22, 17.859]]}, "run_times": ["melt and quench of 2 cells with the learned potential PET-MAD, 64 runs (160 atoms): 2,636 to 7,212 s each on 4 vCPUs (AMD EPYC, Intel Xeon).", "r²SCAN relaxation, 127 runs (160 atoms): 93 to 1,221 s each on 16 vCPUs (AMD EPYC, Intel Xeon).", "HSE06 single point, 4 runs (160 atoms): 686 to 1,504 s each on 16 vCPUs (AMD EPYC, Intel Xeon)."]}